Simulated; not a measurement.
{"formula": "InSb", "space_group": "F-43m", "property": "a dopant's or impurity's charge states, levels and formation energy", "of": {"defect": "Zn on In's site"}, "series": ["Guests on In's site in InSb (F-43m)", "Zn on In's site in different crystals"], "results": {"r²SCAN+rVV10": {"method": {"name": "r²SCAN+rVV10 supercell at one k-point, searched from several starting structures in PBEsol, corrected for its size, and set against HSE06's band edges, with the energies of the states that are stable or nearly so from a larger supercell of 128 atoms at four k-points", "program": "VASP 6.6.1 for the supercells and the alignment of the band edges, and our DFT code for the host's permittivities, gap in HSE06 and competing phases, with our own scripts for the search, the relaxations and the size correction", "known_error": "As it's run here, 23 levels of single acceptors were 0.20 eV from measured ones on average, or 48% of their mean depth, and mostly too deep. It gave no value for 1 more, which may be the harder ones. For impurities of all sorts it missed our pass mark in Ge, since it lacked over a fifth of the levels and it often mistook the change from one guest to another: 29 levels were 24% of the gap off on average, and mostly too high. The tests of the method as it's run here weren't blind: the calculation, and our rules for which values count, were refined after results on those cases had been seen, though nothing was fitted to them. With earlier builds and no larger supercell, a blind test missed our pass mark on 15 acceptors, whose depths were 0.20 eV from measured ones on average (75% of the mean depth), and mostly too large. Formation energies were checked only for 8 interstitial 3d metals in Si, and were 0.43 eV (16%) from measured ones on average, and mostly too low.", "formation_energies": "They are VASP's, all raised by 0.01 eV, which is our DFT code's difference from it on single points at a charge of −1, each with its own elements. That is because VASP's PAW files here are lighter."}, "values": {"host_band_gap_in_HSE06_eV": 0.36, "stable_charges": [0, -1], "transition_levels": [{"charges": "0/-1", "rests_on": "a hydrogen-like model with r²SCAN's band mass", "above_valence_band_eV": 0.02, "below_conduction_band_eV": 0.34, "kind": "shallow acceptor"}], "formation_energy_with_fermi_level_at_valence_band_top_eV": {"0": 0.42, "-1": 0.43}, "formation_energy_with_fermi_level_in_mid_gap_eV": 0.25, "growth_for_these_energies": {"favours_the_defect": "most", "chemical_potentials_from_elements_at_0_K_eV": {"Zn": 0.0, "In": -0.29}, "in_equilibrium_with": ["solid ZnSb from the Materials Project"]}}, "bader_charges": {"method": "Bader's partition of r²SCAN+rVV10's density in our DFT code, on VASP's structures and spins, in units of e. They are usually much smaller than formal charges.", "by_the_cell's_charge": {"−1": {"guest": 0.36, "atom_that_it_replaces": 0.53, "nearest_neighbours": [{"element": "Sb", "count": 4, "mean_charge": -0.51, "in_the_perfect_crystal": -0.53}]}}}, "second_code": {"method": "Our DFT code repeated the stable states in r²SCAN+rVV10 as single points on VASP's structures and spins, with its own PAW files and its own energies of the elements. It then searched each for a lower electronic state, with the spin free and the atoms held. The structures, the band edges, any change in a larger supercell and any hydrogen-like estimate are taken from the first calculation, so those aren't checked.", "formation_energy_from_the_elements_in_mid_gap": {"VASP_eV": 0.54, "dft_eV": 0.55, "difference_as_percent": 1.1}, "search_by_charge": {"−1": "It found no state more than 0.05 eV lower."}}}, "HSE06": {"method": {"name": "HSE06 supercell at one k-point, with the atoms relaxed from where r²SCAN+rVV10 left them after a search in PBEsol, and corrected for its size, with r²SCAN+rVV10's changes of energy in a larger supercell of 128 atoms at four k-points", "program": "Our DFT code, after the semilocal runs in VASP 6.6.1, with our own scripts for the search, the relaxations and the size correction", "known_error": "As it's run here, 22 levels of single acceptors were 0.12 eV from measured ones on average, or 29% of their mean depth. It gave no value for 2 more, which may be the harder ones. For impurities of all sorts it missed our pass mark in Ge, since it lacked over a fifth of the levels and it often mistook the change from one guest to another: 30 levels were 24% of the gap off on average, and mostly too high. The tests of the method as it's run here weren't blind: the calculation, and our rules for which values count, were refined after results on those cases had been seen, though nothing was fitted to them."}, "values": {"host_band_gap_eV": 0.36, "stable_charges": [0, -1], "transition_levels": [{"charges": "0/-1", "rests_on": "a hydrogen-like model with r²SCAN's band mass", "above_valence_band_eV": 0.02, "below_conduction_band_eV": 0.35, "kind": "shallow acceptor"}]}}, "DD-RSH-CAM": {"method": {"name": "DD-RSH-CAM supercell at one k-point, with the atoms relaxed from where r²SCAN+rVV10 left them after a search in PBEsol, and corrected for its size, with r²SCAN+rVV10's changes of energy in a larger supercell of 128 atoms at four k-points", "program": "Our DFT code, after the semilocal runs in VASP 6.6.1, with our own scripts for the search, the relaxations and the size correction", "known_error": "As it's run here, 20 levels of single acceptors were 0.53 eV from measured ones on average, or 122% of their mean depth, and mostly too deep. We count that as a miss. It gave no value for 4 more, which may be the harder ones. For impurities of all sorts it missed our pass mark in Ge, since it lacked over a fifth of the levels and it often mistook the change from one guest to another: 30 levels were 23% of the gap off on average, and mostly too high. The tests of the method as it's run here weren't blind: the calculation, and our rules for which values count, were refined after results on those cases had been seen, though nothing was fitted to them."}, "values": {"host_band_gap_eV": 0.44, "stable_charges": [0, -1], "transition_levels": [{"charges": "0/-1", "rests_on": "a hydrogen-like model with r²SCAN's band mass", "above_valence_band_eV": 0.02, "below_conduction_band_eV": 0.42, "kind": "shallow acceptor"}]}}}, "agreement": "The functionals r²SCAN+rVV10, HSE06 and DD-RSH-CAM agree that this defect can turn negative (an acceptor level), and that it is stable at a charge of 0 and −1. A level counts here however deep it is, and needn't dope the crystal. The one level that can be compared is (0/−1): r²SCAN+rVV10, HSE06 and DD-RSH-CAM make it shallow by the same hydrogen-like model, and differ by 1% of the gap. These results aren't independent: the hybrids start from r²SCAN+rVV10's structures and spins, or from each other's, and try no other charge, and r²SCAN+rVV10 takes HSE06's band edges.", "formation_energy_from_the_elements_in_mid_gap": {"about": "The guest comes from its element at 0 K, and any atom that it replaces returns to its own, so no compound limits their chemical potentials. The Fermi level is in the middle of HSE06's gap, and each method has its own lowest charge there. The elements have r²SCAN's structures and magnetic orders in each method, but for weak moments and moves worth under 0.05 eV, and any change that r²SCAN found in a larger supercell is added in each. Unless it's noted otherwise, the r²SCAN and rev-vdW-DF2 values are VASP's, shifted by our DFT code's difference from it on single points in r²SCAN. The HSE06 value comes from the same code and supercells as its levels, with no dispersion forces. The rev-vdW-DF2 value comes from single points in VASP on r²SCAN's structures and spins, at each charge within 0.5 eV of the lowest in r²SCAN. HSE06's and rev-vdW-DF2's formation energies haven't been checked against measurements.", "r²SCAN+rVV10": {"program": "VASP, shifted towards our DFT code", "charge": -1, "energy_eV": 0.55}, "HSE06": {"program": "our DFT code", "charge": -1, "energy_eV": 0.4, "by_charge_with_fermi_level_at_valence_band_top_eV": {"−1": 0.58}}, "rev-vdW-DF2": {"program": "VASP, shifted towards our DFT code", "charge": -1, "energy_eV": 0.24}, "agreement": {"on_the_sign": "they agree", "spread_eV": 0.31, "spread_as_percent_of_the_mean_size": 78}}, "explaining_quantities": {"about": "These are for the first supercell, and the charges that came out stable, except those whose energy is only an estimate. Each functional relaxes from the last one's structure, and stops once it's predicted to gain under 8 meV more (16 in r²SCAN, after its first step), so distances may be a few hundredths of an Å off its own minimum, or still the last one's. One k-point can split bonds that should be equal, by as much as 6% for a soft centre in a narrow gap, and so a splitting of that size doesn't show a real distortion. A guest's move off its site may be false too. Orbitals are Kohn–Sham ones at the supercell's one k-point, which misses the band edges, and count from that functional's own valence-band top with no correction for the cell's charge, so they aren't transition levels. The nearest atoms needn't all be bonded.", "host_band_edges_on_r²SCAN+rVV10's_structure_with_the_mean_potentials_aligned": {"r²SCAN+rVV10": {"valence_band_top_eV": 0.0, "conduction_band_bottom_eV": 0.11}, "HSE06": {"valence_band_top_eV": -0.2, "conduction_band_bottom_eV": 0.16}}, "host_static_permittivity_in_HSE06_principal_values": [16.0, 16.0, 16.0], "r²SCAN+rVV10": {"moments_and_shares": "within VASP's atomic spheres", "nearest_atoms_of_the_replaced_atom_Å": {"Sb": [2.82, 2.82, 2.82, 2.82]}, "by_charge": {"-1": {"no_atom_moved_in_this_functional": true, "nearest_atoms_Å": {"Sb": [2.64, 2.64, 2.65, 2.65]}, "guest_off_its_site_Å": 0.03, "largest_move_of_a_host_atom_Å": 0.21, "the_cell's_moment_μB": 0, "highest_filled_orbital": {"eV": -0.06, "percent_on_the_guest": 2}, "lowest_empty_orbital": {"eV": 1.23, "percent_on_the_guest": 1}}}}, "HSE06": {"moments_and_shares": "Hirshfeld's and Voronoi's, in our DFT code", "nearest_atoms_of_the_replaced_atom_Å": {"Sb": [2.82, 2.82, 2.82, 2.82]}, "by_charge": {"-1": {"nearest_atoms_Å": {"Sb": [2.67, 2.67, 2.67, 2.67]}, "guest_off_its_site_Å": 0.04, "largest_move_of_a_host_atom_Å": 0.18, "the_cell's_moment_μB": 0, "highest_filled_orbital": {"eV": -0.11, "percent_on_the_guest": 2}, "lowest_empty_orbital": {"eV": 1.59, "percent_on_the_guest": 1}}}}, "DD-RSH-CAM": {"moments_and_shares": "Hirshfeld's and Voronoi's, in our DFT code", "nearest_atoms_of_the_replaced_atom_Å": {"Sb": [2.82, 2.82, 2.82, 2.82]}, "by_charge": {"-1": {"nearest_atoms_Å": {"Sb": [2.68, 2.68, 2.68, 2.68]}, "guest_off_its_site_Å": 0.04, "largest_move_of_a_host_atom_Å": 0.18, "the_cell's_moment_μB": 0, "highest_filled_orbital": {"eV": -0.09, "percent_on_the_guest": 1}, "lowest_empty_orbital": {"eV": 1.6, "percent_on_the_guest": 1}}}}}, "structure": {"host": {"relaxed_in": "r²SCAN+rVV10", "relaxed_by": "our DFT code", "cell": {"a": 6.521}, "sites": [["In", "4a", 0, 0, 0], ["Sb", "4c", 0.25, 0.25, 0.25]], "starting_structure": "a measured one from the Crystallography Open Database"}, "defect_in_r²SCAN+rVV10": {"supercell_vectors_Å": [[9.781, 0.0, -9.781], [0.0, 9.781, -9.781], [9.781, 9.781, 0.0]], "the_16_nearest_atoms_from_the_guest_by_charge_Å": {"-1": [["Sb", 1.51, 1.55, 1.51], ["Sb", -1.51, 1.56, -1.51], ["Sb", -1.54, -1.5, 1.55], ["Sb", 1.55, -1.49, -1.54], ["In", -3.22, -3.19, 0.05], ["In", 3.23, -3.19, -0.03], ["In", 0.06, -3.2, -3.22], ["In", -3.21, 0.07, -3.21], ["In", -0.04, -3.19, 3.24], ["In", 3.22, 0.08, 3.22], ["In", -0.03, 3.25, -3.22], ["In", -3.23, 0.0, 3.23], ["In", 3.22, 3.25, 0.04], ["In", 3.24, 0.0, -3.23], ["In", 0.03, 3.25, 3.22], ["In", -3.22, 3.25, -0.03]]}}}, "notes": {"on all the methods": ["Charges from +1 to −1 were calculated, in a supercell of 54 atoms whose images lie 13.8 Å apart. There, at one mean-value k-point, away from Γ, VASP relaxed twelve defect structures with PBEsol, and then, with r²SCAN+rVV10, the best at each charge that the defect held. A relaxation stops, often at its first step in the second functional, once it is predicted to gain under 4 meV more in the first or 8 meV in the second (16 after its first step), and that gain is counted. One that runs out of steps may have up to 50 meV left. The size correction (after Kumagai and Oba) uses a static permittivity of 16.0, from our DFT code's perturbation theory with HSE06. That permittivity may not be converged. Of the structures in PBEsol, 4 began from random distortions, at a charge of −1. Where PBEsol left other forms near the best there, the lowest few were relaxed in r²SCAN+rVV10 too. That stage found no clearly lower state that is counted.", "Only the nearest neighbours are listed, so longer bonds may be left out.", "Every value leaves out spin–orbit coupling.", "The host was relaxed with its symmetry kept. On a coarser k-mesh that both codes took, VASP's gap with the supercell's PAW files differs from our DFT code's in HSE06 by +0.021 eV (+5.8%), and in DD-RSH-CAM by +0.098 eV (+22.5%). The conduction-band bottom is set by our DFT code's gap, so depths below it from VASP's cells would change by as much against VASP's own.", "DD-RSH-CAM's share of exact exchange comes from the electronic permittivity in HSE06, since r²SCAN nearly closes the gap, and wasn't made self-consistent. Fitted to the screening in the random-phase approximation on r²SCAN's bands, its inverse range is 1.12 Å⁻¹.", "Spin–orbit coupling closes the host's gap in r²SCAN, or nearly does, and may invert its bands, so that gap's change may understate how far the edges move.", "The search can still miss a lower structure. In 91 settled defects of a random sample, twelve further random starting structures at each charge that they held lowered the least energy at some Fermi level by over 0.1 eV in 11, in r²SCAN's first supercell. The median of those falls was 0.4 eV (17% of the gap), and the largest 1.9 eV. Counting unstable charges too, 27 of 424 states fell by over 0.1 eV. This record's values include no such further random structures.", "To scale any error here, 0.1 eV is 28% of this crystal's gap in HSE06. The tests and other runs of ours that the methods' notes cite mostly used earlier builds of the programs."], "on r²SCAN+rVV10": ["Aligned by the mean electrostatic potential, HSE06's valence-band top lies 0.20 eV below r²SCAN+rVV10's, and its conduction-band bottom 0.05 eV above r²SCAN+rVV10's, whose gap is 0.11 eV with the supercell's settings. Spin–orbit coupling is left out, and may narrow that gap by up to a few tenths of an eV. Unless it is said below, a deep level stays put while those edges move, so its depth changes by that edge's shift.", "With r²SCAN+rVV10, VASP also relaxed the states that are stable or nearly so in a larger supercell, of 128 atoms whose images lie 18.4 Å apart, and corrected them likewise. That changed their energies by 0.00 eV at −1. In that cell they and the perfect crystal were last relaxed with four k-points in place of one, which by itself changed their energies by up to 0.01 eV. The results include those changes, while the structures are the first cell's. Any other charge takes the change of the nearest one that was repeated. Counting from the valence-band top, the first cell alone gave (0/−1) shallow, about 0.016 eV from the valence-band top by a hydrogen-like model.", "The level (0/−1) is shallow: no deeper state of its hole was found by a search that began in PBEsol, and a hydrogen-like model with a calculated band mass of 0.31 free-electron masses binds it by roughly 0.016 eV.", "At a charge of −1, it has 4 Sb at 2.64 Å, where In had 4 Sb at 2.82 Å.", "The chemical potentials rest on energies at 0 K in r²SCAN+rVV10, by our DFT code, of the elements, the host and any competing phases, each relaxed within its symmetry and searched for lower magnetic states in small cells. Those phases were picked from lists of known and predicted crystals by earlier calculations and learned potentials' estimates, so one may have been missed. Unmeasured cells that seem to be only the host with a little of the guest weren't counted.", "The formation energy depends only on the difference between the two chemical potentials, and other pairs may give the same."], "on HSE06": ["Our DFT code then relaxed the perfect cell and two of the defect's structures in HSE06, on the same lattice but without dispersion forces. The perfect cell's atoms hardly moved. The valence-band top is the perfect cell's highest level, moved by HSE06's step from its k-point to the true top, and the gap of 0.4 eV is HSE06's by our DFT code. Spin–orbit coupling is left out, and may narrow that gap by up to a few tenths of an eV.", "At each structure's end our DFT code searched for a lower electronic state, with the net spin free. The atoms were held in that search, so it can miss a state that is lower only once they have moved. For the states that count it found none more than 0.03 eV lower.", "With r²SCAN+rVV10, VASP also relaxed the states that are stable or nearly so in a larger supercell, of 128 atoms whose images lie 18.4 Å apart, and corrected them likewise. That changed their energies by 0.00 eV at −1. In that cell they and the perfect crystal were last relaxed with four k-points in place of one, which by itself changed their energies by up to 0.01 eV. HSE06 wasn't run in that cell, and its energies at those charges are given the same changes. Any other charge takes the change of the nearest one that was repeated.", "As the Fermi level rises through the gap, the defect's charge goes from 0 to −1. (0/−1) is shallow: no deeper state of its hole was found, and a hydrogen-like model with a calculated band mass of 0.31 free-electron masses binds it by roughly 0.016 eV. No positive state was found to be stable in the gap.", "Counting from the valence-band top, the study from r²SCAN+rVV10's energies, in the same gap, has (0/−1) shallow, about 0.016 eV from the valence-band top by a hydrogen-like model.", "At a charge of −1, it has 4 Sb at 2.67 Å, where In had 4 Sb at 2.82 Å.", "In HSE06 some of the charge is in a band at a charge of 0, so that state is left out.", "The defect's own relaxation in HSE06 gained 0.01 eV at −1.", "These further numbers aren't settled. A state at a charge of 0 isn't counted, since some of the charge is in a band. If it is counted, then by HSE06's own states, at 0 and −1, (0/−1) lies 0.05 eV above the valence-band top. The energy of so spread a hole depends on the cell. At its one k-point, the perfect crystal's highest filled level lies 0.17 eV below the valence-band top, and the hole gains up to 0.07 eV by exchange with itself.", "A shallow level's depth isn't the hybrid's own, since the model takes the mass and permittivity that the study in r²SCAN used."], "on DD-RSH-CAM": ["Our DFT code then relaxed the perfect cell and two of the defect's structures in DD-RSH-CAM, on the same lattice but without dispersion forces. The perfect cell's atoms hardly moved. The valence-band top is the perfect cell's highest level, moved by DD-RSH-CAM's step from its k-point to the true top, and the gap of 0.4 eV is DD-RSH-CAM's by our DFT code. Spin–orbit coupling is left out, and may narrow that gap by up to a few tenths of an eV. DD-RSH-CAM's share of exact exchange falls from 100% at short range to 7% at long range, which is the inverse of the crystal's electronic permittivity, and is half way between at 0.4 Å.", "At each structure's end our DFT code searched for a lower electronic state, with the net spin free. The atoms were held in that search, so it can miss a state that is lower only once they have moved. For the states that count it found none more than 0.03 eV lower.", "With r²SCAN+rVV10, VASP also relaxed the states that are stable or nearly so in a larger supercell, of 128 atoms whose images lie 18.4 Å apart, and corrected them likewise. That changed their energies by 0.00 eV at −1. In that cell they and the perfect crystal were last relaxed with four k-points in place of one, which by itself changed their energies by up to 0.01 eV. DD-RSH-CAM wasn't run in that cell, and its energies at those charges are given the same changes. Any other charge takes the change of the nearest one that was repeated.", "As the Fermi level rises through the gap, the defect's charge goes from 0 to −1. (0/−1) is shallow: no deeper state of its hole was found, and a hydrogen-like model with a calculated band mass of 0.31 free-electron masses binds it by roughly 0.016 eV. No positive state was found to be stable in the gap.", "Counting from the valence-band top, the study from r²SCAN+rVV10's energies, in HSE06's gap of 0.4 eV, has (0/−1) shallow, about 0.016 eV from the valence-band top by a hydrogen-like model.", "At a charge of −1, it has 4 Sb at 2.68 Å, where In had 4 Sb at 2.82 Å.", "In DD-RSH-CAM some of the charge is in a band at a charge of 0, so that state is left out.", "The defect's own relaxation in DD-RSH-CAM gained 0.02 eV at −1.", "These further numbers aren't settled. A state at a charge of 0 isn't counted, since some of the charge is in a band. If it is counted, then by DD-RSH-CAM's own states, at 0 and −1, (0/−1) lies 0.11 eV above the valence-band top. The energy of so spread a hole depends on the cell. At its one k-point, the perfect crystal's highest filled level lies 0.15 eV below the valence-band top, and the hole gains up to 0.11 eV by exchange with itself.", "A shallow level's depth isn't the hybrid's own, since the model takes the mass and permittivity that the study in r²SCAN used."]}, "run_times": ["HSE06 single point, with a search for lower states, in our DFT code (54 atoms): 195 s on 8 vCPUs (AMD EPYC).", "HSE06 relaxation, with a search for lower states, in our DFT code, 3 runs (54 atoms): 96 to 692 s each on 8 vCPUs (AMD EPYC, Intel Xeon).", "HSE06 band edges of the host in our DFT code (2 atoms): 6 s on 16 vCPUs (AMD EPYC).", "DD-RSH-CAM single point, with a search for lower states, in our DFT code (54 atoms): 255 s on 8 vCPUs (AMD EPYC).", "DD-RSH-CAM relaxation, with a search for lower states, in our DFT code, 3 runs (54 atoms): 141 to 493 s each on 8 vCPUs (AMD EPYC, Intel Xeon).", "DD-RSH-CAM band edges of the host in our DFT code (2 atoms): 6 s on 16 vCPUs (AMD EPYC).", "HSE06 single point of a reference in our DFT code, 2 runs (1 to 2 atoms): 15 s each on 8 vCPUs (AMD EPYC).", "r²SCAN+rVV10 single point, with a search for lower states, in our DFT code, 2 runs (54 atoms): 45 to 46 s each on 8 vCPUs (AMD EPYC).", "r²SCAN+rVV10 single point of a reference in our DFT code, 2 runs (1 to 2 atoms): 3 to 6 s each on 8 vCPUs (AMD EPYC)."]}